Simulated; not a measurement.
{"series": "A film of tetragonal (P4mm) BaTiO₃ (001), 17 cation planes thick, at the polar bulk's lattice, between TiN(001) electrodes", "what_changes": "the film's endings", "about": "These values are gathered from the members' own records, and the series may have further members that aren't given here. A pair of members is compared in the methods that have both. The methods disagree on it if two put it in opposite orders, each by more than any stated margin, and it's otherwise too close to tell if one is within that margin. Signs are counted likewise. A percentage is null where the mean size is within the margin. Agreement between methods doesn't show that they're right.", "quantities": [{"quantity": "the electron barrier at the top electrode, with the polarisation pointing towards it, with HSE06's band edges, in eV", "methods_and_checks": ["Each is a shorted, periodic stack at 0 K, relaxed in r²SCAN+rVV10 in VASP from one domain, with interfaces that the learned potential PET-MAD proposed. The other methods are single points on that structure. The electrodes are strained onto the film, by amounts and in cells that can differ between members. An alloy is one ordered arrangement. A stack with an electrode of pure Fe, Co or Ni has collinear spin, and any other has no spin, even if it's magnetic. A barrier is the distance from the Fermi level to the film's band edge, extrapolated to its outermost cations along the straight line of the electrostatic potential at its middle's atoms, whose slope is the field. In a polar (001) fluorite that line is fitted with a tail from each face, which falls to 31% a plane, so its field is the one that the middle would have without the faces' distortions. The values with HSE06's edges are r²SCAN+rVV10's, moved by HSE06's shift of the edge in the film's bulk, so for one bulk their changes are r²SCAN+rVV10's own. These ideal interfaces miss our marks against measured ones, which are rough, oxidised and full of defects. Our 52 barriers with HSE06's edges are a mean of 0.6 eV (28%) off, counting three that we couldn't calculate as wholly wrong, and their changes between electrodes 0.47 eV (94%), with 71% of signs right. In GaN the Fermi level always came out too near the valence band, by up to 1.2 eV. In our own tests, HSE06 in the whole stack differed from its edges alone by a mean of 0.15 eV, and by up to 0.7 (25%). An electrode twice as thick moved two stacks' barriers by up to 0.07 eV (3%), and Quantum ESPRESSO matched VASP's PBEsol barriers to a mean of 0.01 eV (under 1%). Faces of nearly the same energy can have very different barriers, and the search can miss a lower one. Between HfO₂, Hf₀.₅Zr₀.₅O₂ and ZrO₂ on one electrode, beyond the usual shift between those films, 30% of the barriers differed by over 0.25 eV (14% of their mean), and the worst by 2.5 eV, which can reverse the change on switching. So such a difference may come from the face that was found, and not from the film or electrode."]}, {"quantity": "the electron barrier at the top electrode, with the polarisation pointing towards it, in eV", "methods_and_checks": ["Each is a shorted, periodic stack at 0 K, relaxed in r²SCAN+rVV10 in VASP from one domain, with interfaces that the learned potential PET-MAD proposed. The other methods are single points on that structure. The electrodes are strained onto the film, by amounts and in cells that can differ between members. An alloy is one ordered arrangement. A stack with an electrode of pure Fe, Co or Ni has collinear spin, and any other has no spin, even if it's magnetic. A barrier is the distance from the Fermi level to the film's band edge, extrapolated to its outermost cations along the straight line of the electrostatic potential at its middle's atoms, whose slope is the field. In a polar (001) fluorite that line is fitted with a tail from each face, which falls to 31% a plane, so its field is the one that the middle would have without the faces' distortions. These ideal interfaces miss our marks against measured ones, which are rough, oxidised and full of defects. Our 52 barriers with HSE06's edges are a mean of 0.6 eV (28%) off, counting three that we couldn't calculate as wholly wrong, and their changes between electrodes 0.47 eV (94%), with 71% of signs right. In GaN the Fermi level always came out too near the valence band, by up to 1.2 eV. In our own tests, HSE06 in the whole stack differed from its edges alone by a mean of 0.15 eV, and by up to 0.7 (25%). An electrode twice as thick moved two stacks' barriers by up to 0.07 eV (3%), and Quantum ESPRESSO matched VASP's PBEsol barriers to a mean of 0.01 eV (under 1%). Faces of nearly the same energy can have very different barriers, and the search can miss a lower one. Between HfO₂, Hf₀.₅Zr₀.₅O₂ and ZrO₂ on one electrode, beyond the usual shift between those films, 30% of the barriers differed by over 0.25 eV (14% of their mean), and the worst by 2.5 eV, which can reverse the change on switching. So such a difference may come from the face that was found, and not from the film or electrode."], "members": [{"member": "ending in BaO", "note": "It has doubts on the k-mesh and a barrier that electrons in the film probably pin. ", "r²SCAN+rVV10": 0.01, "PBEsol": -0.01, "LDA": -0.01, "RPBE": 0.0, "TASK": 0.04}, {"member": "ending in TiO₂", "note": "It has doubts on the k-mesh and a barrier that electrons in the film probably pin. ", "PBEsol": -0.3, "RPBE": -0.29, "TASK": -0.27}]}, {"quantity": "the electron barrier at the top electrode, with the polarisation pointing away from it, with HSE06's band edges, in eV", "methods_and_checks": ["Each is a shorted, periodic stack at 0 K, relaxed in r²SCAN+rVV10 in VASP from one domain, with interfaces that the learned potential PET-MAD proposed. The other methods are single points on that structure. The electrodes are strained onto the film, by amounts and in cells that can differ between members. An alloy is one ordered arrangement. A stack with an electrode of pure Fe, Co or Ni has collinear spin, and any other has no spin, even if it's magnetic. A barrier is the distance from the Fermi level to the film's band edge, extrapolated to its outermost cations along the straight line of the electrostatic potential at its middle's atoms, whose slope is the field. In a polar (001) fluorite that line is fitted with a tail from each face, which falls to 31% a plane, so its field is the one that the middle would have without the faces' distortions. The values with HSE06's edges are r²SCAN+rVV10's, moved by HSE06's shift of the edge in the film's bulk, so for one bulk their changes are r²SCAN+rVV10's own. These ideal interfaces miss our marks against measured ones, which are rough, oxidised and full of defects. Our 52 barriers with HSE06's edges are a mean of 0.6 eV (28%) off, counting three that we couldn't calculate as wholly wrong, and their changes between electrodes 0.47 eV (94%), with 71% of signs right. In GaN the Fermi level always came out too near the valence band, by up to 1.2 eV. In our own tests, HSE06 in the whole stack differed from its edges alone by a mean of 0.15 eV, and by up to 0.7 (25%). An electrode twice as thick moved two stacks' barriers by up to 0.07 eV (3%), and Quantum ESPRESSO matched VASP's PBEsol barriers to a mean of 0.01 eV (under 1%). Faces of nearly the same energy can have very different barriers, and the search can miss a lower one. Between HfO₂, Hf₀.₅Zr₀.₅O₂ and ZrO₂ on one electrode, beyond the usual shift between those films, 30% of the barriers differed by over 0.25 eV (14% of their mean), and the worst by 2.5 eV, which can reverse the change on switching. So such a difference may come from the face that was found, and not from the film or electrode."]}, {"quantity": "the electron barrier at the top electrode, with the polarisation pointing away from it, in eV", "methods_and_checks": ["Each is a shorted, periodic stack at 0 K, relaxed in r²SCAN+rVV10 in VASP from one domain, with interfaces that the learned potential PET-MAD proposed. The other methods are single points on that structure. The electrodes are strained onto the film, by amounts and in cells that can differ between members. An alloy is one ordered arrangement. A stack with an electrode of pure Fe, Co or Ni has collinear spin, and any other has no spin, even if it's magnetic. A barrier is the distance from the Fermi level to the film's band edge, extrapolated to its outermost cations along the straight line of the electrostatic potential at its middle's atoms, whose slope is the field. In a polar (001) fluorite that line is fitted with a tail from each face, which falls to 31% a plane, so its field is the one that the middle would have without the faces' distortions. These ideal interfaces miss our marks against measured ones, which are rough, oxidised and full of defects. Our 52 barriers with HSE06's edges are a mean of 0.6 eV (28%) off, counting three that we couldn't calculate as wholly wrong, and their changes between electrodes 0.47 eV (94%), with 71% of signs right. In GaN the Fermi level always came out too near the valence band, by up to 1.2 eV. In our own tests, HSE06 in the whole stack differed from its edges alone by a mean of 0.15 eV, and by up to 0.7 (25%). An electrode twice as thick moved two stacks' barriers by up to 0.07 eV (3%), and Quantum ESPRESSO matched VASP's PBEsol barriers to a mean of 0.01 eV (under 1%). Faces of nearly the same energy can have very different barriers, and the search can miss a lower one. Between HfO₂, Hf₀.₅Zr₀.₅O₂ and ZrO₂ on one electrode, beyond the usual shift between those films, 30% of the barriers differed by over 0.25 eV (14% of their mean), and the worst by 2.5 eV, which can reverse the change on switching. So such a difference may come from the face that was found, and not from the film or electrode."], "members": [{"member": "ending in BaO", "note": "It has doubts on the k-mesh and a barrier that electrons in the film probably pin. ", "r²SCAN+rVV10": -0.48, "PBEsol": -0.51, "LDA": -0.51, "TASK": -0.47}, {"member": "ending in TiO₂", "note": "It has doubts on the k-mesh and a barrier that electrons in the film probably pin. ", "r²SCAN+rVV10": 0.0, "PBEsol": -0.02, "LDA": -0.03, "RPBE": -0.01, "TASK": 0.04}]}, {"quantity": "the upward polarisation in the film's middle, as a share of the bulk's at the same strain, after relaxing from the upward state", "methods_and_checks": ["Each is a shorted, periodic stack at 0 K, relaxed in r²SCAN+rVV10 in VASP from one domain, with interfaces that the learned potential PET-MAD proposed. The other methods are single points on that structure. The electrodes are strained onto the film, by amounts and in cells that can differ between members. An alloy is one ordered arrangement. A stack with an electrode of pure Fe, Co or Ni has collinear spin, and any other has no spin, even if it's magnetic. The barriers' changes on switching also miss our mark. Eight are a mean of 0.7 eV (130%) from measured ones, which is worse than guessing no change. SrRuO₃'s screening length on BaTiO₃ is 2.1 and 3.4 times two measured ones. An electrode twice as thick moved two stacks' changes by 0.05 eV (14 and 10%). Faces of nearly the same energy can have very different barriers, and the search can miss a lower one. Between HfO₂, Hf₀.₅Zr₀.₅O₂ and ZrO₂ on one electrode, beyond the usual shift between those films, 30% of the barriers differed by over 0.25 eV (14% of their mean), and the worst by 2.5 eV, which can reverse the change on switching. So such a difference may come from the face that was found, and not from the film or electrode."], "members": [{"member": "ending in BaO", "note": "It has doubts on the k-mesh and a barrier that electrons in the film probably pin. ", "r²SCAN+rVV10": 1.07}, {"member": "ending in TiO₂", "note": "It has doubts on the k-mesh and a barrier that electrons in the film probably pin. ", "r²SCAN+rVV10": 0.81}]}, {"quantity": "the top electrode's electron barrier with the polarisation pointing away from it, less that with it pointing towards it, in eV", "methods_and_checks": ["Each is a shorted, periodic stack at 0 K, relaxed in r²SCAN+rVV10 in VASP from one domain, with interfaces that the learned potential PET-MAD proposed. The other methods are single points on that structure. The electrodes are strained onto the film, by amounts and in cells that can differ between members. An alloy is one ordered arrangement. A stack with an electrode of pure Fe, Co or Ni has collinear spin, and any other has no spin, even if it's magnetic. A barrier is the distance from the Fermi level to the film's band edge, extrapolated to its outermost cations along the straight line of the electrostatic potential at its middle's atoms, whose slope is the field. In a polar (001) fluorite that line is fitted with a tail from each face, which falls to 31% a plane, so its field is the one that the middle would have without the faces' distortions. A cubic electrode on a perovskite starts from one registry in both polarities, and otherwise each polarity has its own lowest interfaces. A change in their bonding can outweigh the imperfect screening, and reverse the sign. The barriers' changes on switching also miss our mark. Eight are a mean of 0.7 eV (130%) from measured ones, which is worse than guessing no change. SrRuO₃'s screening length on BaTiO₃ is 2.1 and 3.4 times two measured ones. An electrode twice as thick moved two stacks' changes by 0.05 eV (14 and 10%). Faces of nearly the same energy can have very different barriers, and the search can miss a lower one. Between HfO₂, Hf₀.₅Zr₀.₅O₂ and ZrO₂ on one electrode, beyond the usual shift between those films, 30% of the barriers differed by over 0.25 eV (14% of their mean), and the worst by 2.5 eV, which can reverse the change on switching. So such a difference may come from the face that was found, and not from the film or electrode."]}, {"quantity": "the top electrode's effective screening length, in Å", "methods_and_checks": ["Each is a shorted, periodic stack at 0 K, relaxed in r²SCAN+rVV10 in VASP from one domain, with interfaces that the learned potential PET-MAD proposed. The other methods are single points on that structure. The electrodes are strained onto the film, by amounts and in cells that can differ between members. An alloy is one ordered arrangement. A stack with an electrode of pure Fe, Co or Ni has collinear spin, and any other has no spin, even if it's magnetic. A barrier is the distance from the Fermi level to the film's band edge, extrapolated to its outermost cations along the straight line of the electrostatic potential at its middle's atoms, whose slope is the field. In a polar (001) fluorite that line is fitted with a tail from each face, which falls to 31% a plane, so its field is the one that the middle would have without the faces' distortions. The effective screening length is ε₀ times the barrier's change on switching, over the displacement field's. A cubic electrode on a perovskite starts from one registry in both polarities, and otherwise each polarity has its own lowest interfaces. A change in their bonding can outweigh the imperfect screening, and reverse the sign. The barriers' changes on switching also miss our mark. Eight are a mean of 0.7 eV (130%) from measured ones, which is worse than guessing no change. SrRuO₃'s screening length on BaTiO₃ is 2.1 and 3.4 times two measured ones. An electrode twice as thick moved two stacks' changes by 0.05 eV (14 and 10%). Faces of nearly the same energy can have very different barriers, and the search can miss a lower one. Between HfO₂, Hf₀.₅Zr₀.₅O₂ and ZrO₂ on one electrode, beyond the usual shift between those films, 30% of the barriers differed by over 0.25 eV (14% of their mean), and the worst by 2.5 eV, which can reverse the change on switching. So such a difference may come from the face that was found, and not from the film or electrode."]}, {"quantity": "the field along the polarisation, in MV/cm", "methods_and_checks": ["Each is a shorted, periodic stack at 0 K, relaxed in r²SCAN+rVV10 in VASP from one domain, with interfaces that the learned potential PET-MAD proposed. The other methods are single points on that structure. The electrodes are strained onto the film, by amounts and in cells that can differ between members. An alloy is one ordered arrangement. A stack with an electrode of pure Fe, Co or Ni has collinear spin, and any other has no spin, even if it's magnetic. A barrier is the distance from the Fermi level to the film's band edge, extrapolated to its outermost cations along the straight line of the electrostatic potential at its middle's atoms, whose slope is the field. In a polar (001) fluorite that line is fitted with a tail from each face, which falls to 31% a plane, so its field is the one that the middle would have without the faces' distortions. A cubic electrode on a perovskite starts from one registry in both polarities, and otherwise each polarity has its own lowest interfaces. A change in their bonding can outweigh the imperfect screening, and reverse the sign. The barriers' changes on switching also miss our mark. Eight are a mean of 0.7 eV (130%) from measured ones, which is worse than guessing no change. SrRuO₃'s screening length on BaTiO₃ is 2.1 and 3.4 times two measured ones. An electrode twice as thick moved two stacks' changes by 0.05 eV (14 and 10%). Faces of nearly the same energy can have very different barriers, and the search can miss a lower one. Between HfO₂, Hf₀.₅Zr₀.₅O₂ and ZrO₂ on one electrode, beyond the usual shift between those films, 30% of the barriers differed by over 0.25 eV (14% of their mean), and the worst by 2.5 eV, which can reverse the change on switching. So such a difference may come from the face that was found, and not from the film or electrode."]}]}